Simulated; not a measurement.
{"formula": "Sr2PtHfO6", "space_group": "Fm-3m", "property": "refractive index and optical absorption", "method": {"name": "r²SCAN by independent particles, moved to HSE06's gap, without excitons, local fields, phonons or spin–orbit coupling", "program": "dft", "known_error": "In our tests on 54 crystals with direct gaps over 1.2 eV, it missed the refractive index measured below the gap by 3% on average, while Abbe numbers were about a quarter too high, and absorption near the edge was often only half the measured."}, "notes": ["If p, d or f levels of Pt form a band edge, spin–orbit coupling mixes them, which can brighten a weak or forbidden transition, though not one that parity forbids.", "If this gap lies between the filled and the empty d levels of Pt, excitations within that shell can absorb light far below it.", "The onsets share the error of HSE06's gap. We have no test on such crystals, and in our tests on nine compounds of Pd, Pt or Ir without moments, none an oxide, fluoride or chloride, HSE06 missed the measured gap by 0.3 eV on average, either way.", "The remaining notes are on the crystal's structure and ground state.", "In our tests on compounds of Rh, Ir, Pd, Pt or Au with oxygen or a halogen, the gap in r²SCAN was typically 30 to 50% narrower than HSE06's, which may itself be too wide.", "With spin–orbit coupling a gap in r²SCAN is usually too narrow, so it needn't be nearer the real one than the gap without."], "caution": "Some of these results are doubtful; see the notes after them.", "structure": {"cell": {"a": 8.053}, "sites": [["Sr", "8c", 0.25, 0.25, 0.25], ["Pt", "4a", 0, 0, 0], ["Hf", "4b", 0.5, 0.5, 0.5], ["O", "24e", 0.2469, 0, 0]], "relaxed_in": "r²SCAN", "starting_structure": "a calculated one from the Alexandria database"}, "values": {"refractive_index_at_long_wavelengths": 2.12, "electronic_permittivity": 4.48, "refractive_index_at_589_nm": 2.17, "abbe_number": 32, "onset_of_direct_absorption_at_1_per_μm_eV": 4.12, "onset_above_band_gap_eV": 0.38, "onset_of_direct_absorption_at_10_per_μm_eV": 5.06, "direct_absorption_at_589_nm_per_μm": 0, "efficiency_of_an_ideal_solar_cell_0.5_μm_thick_by_direct_absorption_percent": 0.1}, "ground_state": {"method": "r²SCAN", "program": "dft", "energy_above_hull_meV_per_atom": 17, "magnetic_order": "none"}, "notes_on_the_results": {"notes": ["Every transition is moved up by 1.37 eV, which makes the least direct gap 3.74 eV, as in HSE06. That is also its band gap.", "The transition across r²SCAN's least direct gap, at X, is forbidden or nearly so: its Kane energy 2|p|²/m is under 0.01 eV. The first transition at that point whose mean Kane energy is 1 eV or more lies 1.98 eV higher.", "Direct absorption that is under 1 per μm, but can still matter in a thick piece, begins at the least direct gap of 3.74 eV.", "Up to 11 eV, the mean ε₂, smoothed by 0.1 eV, has peaks of 1.3 at 5.2 eV, 6.9 at 7.2 eV and 7.7 at 8.3 eV.", "Spin–orbit coupling, which is left out, narrows the least direct gap by 0.09 eV, and may move the onsets by as much.", "The remaining notes are on the crystal's structure and ground state.", "The crystal lies 17 meV per atom above another structure of this formula, one built by analogy with a form of Sr₂FePtO₆, in space group P2_1/c."]}, "run_times": {"this_property": ["HSE06 single point (10 atoms, 4×4×4 k-mesh): 13 s on 16 vCPUs (AMD EPYC).", "r²SCAN single point with independent-particle optics (10 atoms, 5×5×5 k-mesh, 100 bands, k·p interpolation between the k-points): 13 s on 4 vCPUs (AMD EPYC).", "r²SCAN single point with independent-particle optics (10 atoms, 5×5×5 k-mesh, 1 k-point for the optics, 35 empty bands): 7 s on 4 vCPUs (AMD EPYC).", "Together these used 4.8 vCPU-minutes."]}}